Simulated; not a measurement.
{"formula": "CaZn2P2", "space_group": "P-3m1", "property": "the gap in a hybrid that is tuned to an exact condition in this crystal", "method": {"name": "an optimally tuned hybrid, starting from the crystal as relaxed in r²SCAN", "program": "Our DFT code; Quantum ESPRESSO 7.5 and the patched development version 8.0dev_s227 for the tuning; Wannier90 4.0.3", "run_in": "an optimally tuned hybrid with spin–orbit coupling", "in_general": "It is a PBE-based variant of Wing et al.'s hybrid (arXiv:2012.03278). Exact exchange has a share 1/ε∞ at long range. At short range it is tuned until removing an electron from a valence Wannier function costs its level's depth. Elements beyond Ni bring spin–orbit coupling. On 16 simple solids' measured cells, ours missed measured gaps by 0.13 eV on average, 0.4 at worst, allowing for omitted zero-point motion. Quantum ESPRESSO gives the energies, Wannier90 the function, pydefect the images' term and our DFT code the bands. Our own scripts find the share and the function's level and spread, and take spin–orbit coupling and off-mesh edges from a simpler hybrid.", "caveats": ["With r²SCAN's permittivity in place of a hybrid's, this version's gaps lay 0.1 eV under the published method's on average in 16 solids, and 0.3 eV under at most."]}, "notes": ["The crystal as relaxed in r²SCAN was calculated, with no atom moved, in a hybrid based on PBE whose share of exact exchange changes smoothly with the distance between electrons, from one value to another, and is half-way at 1.3 Å. That distance, set by a range parameter of 0.2 per bohr, is held fixed. Quantum ESPRESSO and Wannier90 tuned the share, and our DFT code gave the bands.", "The share at short range was tuned on a Wannier function of the topmost isolated valence bands (6 per formula unit), the one whose mean level was highest in a first trial. Its centre is at P, and its spread is 3.79 Å²."], "structure": {"cell": {"a": 4.013, "c": 6.812}, "sites": [["Ca", "1a", 0, 0, 0], ["Zn", "2d", "1/3", "2/3", 0.3668], ["P", "2d", "1/3", "2/3", 0.7367]], "relaxed_in": "r²SCAN", "starting_structure": "a measured one from the Crystallography Open Database"}, "values": {"band_gap_by_the_optimally_tuned_hybrid_in_eV": 1.53, "excess_of_the_least_direct_gap_over_the_band_gap_by_the_optimally_tuned_hybrid_in_eV": 0.35, "tuned_share_of_exact_exchange_at_short_range_in_%": 20.2, "spread_of_the_Wannier_function_that_it's_tuned_on_in_Å²": 3.79}, "notes_on_the_results": {"notes": ["At long range the share is 10.4%, the inverse of the electronic permittivity, which by perturbation theory in r²SCAN is 9.64, the mean of the principal values 9.37, 9.78 and 9.78.", "In exact theory, taking an electron out of the highest filled level costs just that level's depth. A solid's bands are too spread out to show whether a hybrid obeys this, so it is asked of the function. In a cell of 40 atoms, with 0.24 eV added for the hole's periodic images, taking the electron out cost within 0.01 eV of the depth at a share of 20%, and 0.05 eV less than the depth at a share of 24%. A straight line through those gives the tuned share, 20.2%. An error of a tenth in the images' term would move that by 1.8 points.", "Band gap in the tuned hybrid, with spin–orbit coupling: 1.53 eV, indirect, from Γ to M. The least direct gap is 1.89 eV, at Γ. Without the coupling the band gap is 1.55 eV."]}, "run_times": {"this_calculation": ["Our DFT code, r²SCAN DFPT permittivity and Born charges with their ground state (5 atoms, 288 k-points, further k-points of its own for the field's response): 38 s on 4 vCPUs (AMD EPYC).", "pydefect, image-charge correction: 2 s on 4 vCPUs (Intel Xeon).", "Our DFT code, PBE-based global hybrid single point with band energies (5 atoms, 196 k-points, bands at 3 k-points): 23 s on 16 vCPUs (AMD EPYC).", "Our DFT code, range-separated hybrid single point (5 atoms, 196 k-points): 12 s on 16 vCPUs (AMD EPYC).", "Our DFT code, r²SCAN+SOC single point with band energies (5 atoms, 75 k-points, with a search for the band edges over many further k-points): 4 s on 16 vCPUs (AMD EPYC).", "Our DFT code, PBE-based global hybrid+SOC single point with band energies (5 atoms, 196 k-points, bands at 1 k-point): 71 s on 16 vCPUs (AMD EPYC)."]}}